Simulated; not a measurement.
{"formula": "Sr3MoO6", "space_group": "P2_1/c", "property": "band gap under pressure", "method": {"name": "r²SCAN, from cells of slightly less and more volume with the shape and atoms relaxed, at 0 K", "program": "dft", "known_error": "In our tests of r²SCAN on nine mostly stiff crystals without moments, the gap's dE/d ln V was on average 1.0 eV from the measured one and its dE/dP 7 meV per GPa, though a soft crystal's error per GPa can be many times that."}, "notes": ["The remaining notes are on the crystal's structure and ground state.", "The gap in r²SCAN is typically 20 to 30% too narrow, by our tests."], "values": {"gap_slope_with_pressure_meV_per_GPa": 11.6, "gap_slope_with_log_volume_eV": -1.34, "least_direct_gap_slope_with_log_volume_eV": -1.69, "hydrostatic_bulk_modulus_GPa": 116}, "structure": {"cell": {"a": 5.809, "b": 6.07, "c": 10.154, "beta": 124.84}, "sites": [["Sr", "2a", 0, 0, 0], ["Sr", "4e", 0.2598, 0.0532, 0.7453], ["Mo", "2d", 0.5, 0, 0.5], ["O", "4e", 0.1805, 0.0465, 0.2828], ["O", "4e", 0.2752, 0.6727, 0.0449], ["O", "4e", 0.3989, 0.2369, 0.0646]], "relaxed_in": "r²SCAN", "starting_structure": "a calculated one from the Alexandria database"}, "ground_state": {"method": "r²SCAN", "program": "dft", "energy_above_hull_meV_per_atom": 13, "band_gap_eV": 2.7, "magnetic_order": "none"}, "notes_on_the_results": {"notes": ["With 2% less and more volume (steps of 0.02 in ln V), and the shape and atoms relaxed, the pressure changes by +2.43 and −2.21 GPa, which is a bulk modulus of 116 GPa. Each 1% of volume changes a by 0.32%, b by 0.30% and c by 0.33%, and the angles too.", "The r²SCAN gap changes by +27 meV when squeezed and by −27 meV when stretched, so dE/d ln V is −1.34 eV and dE/dP is 11.6 meV per GPa.", "The least direct gap changes by +34 meV when squeezed and by −34 meV when stretched, so its dE/d ln V is −1.69 eV and its dE/dP is 14.6 meV per GPa.", "The remaining notes are on the crystal's structure and ground state.", "The crystal lies 13 meV per atom above another structure of this formula, one built by analogy with a form of Sr₃WO₆, in space group P1."]}, "run_times": {"this_property": ["r²SCAN relaxation in a fixed cell, 7 runs (20 atoms, 140 k-points): from 11 s (3 steps) to 22 s (4 steps) on 16 vCPUs (AMD EPYC), summing to 2.0 min.", "r²SCAN single point with band energies, 3 runs (20 atoms, 36 k-points, bands at 62 k-points): 8 to 12 s each on 16 vCPUs (AMD EPYC), summing to 30 s.", "Together these used 40 vCPU-minutes."]}}